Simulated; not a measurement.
{"formula": "Ba3In2(PO4)4", "space_group": "P2_1/c", "property": "orbital make-up of the electronic states", "method": {"name": "r²SCAN, with Löwdin's projections of the states", "program": "our DFT code", "known_error": "In our tests on 61 crystals, our DFT code and VASP agreed within 0.05 eV on a centre and 1 point on a share nine times in ten, but another choice of orbitals often changes a share by 10 to 60% of itself, and typically moves a centre by 0.1 eV, or by 0.3 for an early metal's d and 0.7 for a metal's p."}, "notes": ["Our DFT code projects the states on free atoms' orbitals, made orthogonal by Löwdin's method, and our own script averages over energy, so counts and shares are approximate.", "A shell's centre is the mean energy of the middle 80% of its filled states, over all its element's atoms, and its marks are the means around their 10% and 90% points. Its count includes its share of the bonds, so a formally empty shell has one too.", "What a shell has below the lowest energy that is counted, as in the 2s bands of N, O and F, is left out, so its count can be short.", "Energies are from the valence-band top, and states are counted down to −12 eV, or −17 for Ba 5p and In 5s. A shell may have gaps between its marks, so its centre is a mean and needn't be a level. Weight in a distant band can pull a mark far out, and the centre too.", "The shares of the highest filled and the lowest empty state are means over any states that are degenerate with them. Those within 0.3 eV can differ, since a flatter band nearby can outweigh that state.", "The empty d shell of Ba is projected on for the shares, and not for the counts.", "The d shell of Ba is wide enough to take in part of the neighbours' states, so its weight in the filled states can be too high.", "These states are calculated without spin–orbit coupling, which would split Ba 5p and In 5p.", "The remaining notes are on the crystal's structure and ground state.", "The gap in r²SCAN is typically 20 to 30% too narrow, by our tests."], "caution": "Some of these results are doubtful; see the notes after them.", "structure": {"cell": {"a": 8.781, "b": 9.673, "c": 9.177, "beta": 114.71}, "sites": [["Ba", "2a", 0, 0, 0], ["Ba", "4e", 0.2705, 0.1823, 0.4373], ["In", "4e", 0.2593, 0.6292, 0.2601], ["P", "4e", 0.0432, 0.6308, 0.8623], ["P", "4e", 0.4157, 0.5855, 0.679], ["O", "4e", 0.0356, -0.0085, 0.7193], ["O", "4e", 0.0849, 0.7039, 0.733], ["O", "4e", 0.081, 0.221, 0.6046], ["O", "4e", 0.2019, 0.5918, 0.0118], ["O", "4e", 0.2942, 0.623, 0.5063], ["O", "4e", 0.341, 0.0366, 0.232], ["O", "4e", 0.4068, 0.0554, 0.8098], ["O", "4e", 0.4396, 0.7131, 0.7908]], "relaxed_in": "r²SCAN", "starting_structure": "a calculated one from the Materials Project"}, "values": {"filled_shells": {"Ba 5p": {"electrons_per_atom": 5.9, "centre_eV": -10.33, "lower_mark_eV": -10.7, "upper_mark_eV": -8.9}, "In 5s": {"electrons_per_atom": 0.5, "centre_eV": -6.17, "lower_mark_eV": -8.1, "upper_mark_eV": -2.6}, "In 5p": {"electrons_per_atom": 0.8, "centre_eV": -4.62, "lower_mark_eV": -7.5, "upper_mark_eV": -2.0}, "P 3p": {"electrons_per_atom": 1.1, "centre_eV": -4.63, "lower_mark_eV": -5.9, "upper_mark_eV": -2.6}, "O 2p": {"electrons_per_atom": 5.1, "centre_eV": -2.4, "lower_mark_eV": -5.8, "upper_mark_eV": -0.4}}, "shares_within_0.3_eV_of_the_valence_band_top_percent": {"O 2p": 97, "Ba 5d": 1, "the rest": 2}, "shares_within_0.3_eV_of_the_conduction_band_bottom_percent": {"In 5s": 32, "O 2p": 8, "Ba 5d": 5, "P 3p": 2, "In 5p": 1, "the rest": 52}, "shares_of_the_highest_filled_state_percent": {"O 2p": 98, "the rest": 2}, "shares_of_the_lowest_empty_state_percent": {"In 5s": 31, "O 2p": 6, "Ba 5d": 4, "P 3p": 1, "In 5p": 1, "the rest": 57}}, "ground_state": {"method": "r²SCAN", "program": "our DFT code", "energy_above_hull_meV_per_atom": 0, "magnetic_order": "none"}, "notes_on_the_results": {"notes": ["The highest energy at which Ba 5p holds most of the states is −9.85 eV, and the next band begins 1.25 eV above that.", "The rest of the states lies in shells that aren't named, such as most elements' outer s, or in no orbital, as between the atoms. At the conduction-band bottom it is so large that the named shells are a poor description. Most metals' empty p shells aren't projected on, so their neighbours' counts and shares take in part of that weight."]}, "run_times": {"this_property": ["Our DFT code, r²SCAN single point with density of states, 2 runs (50 atoms, 36 k-points, 294-point k-mesh for the density of states): 2.1 to 3.3 min each on 16 vCPUs (AMD EPYC).", "Of these, the runs added for the analysis of the shells (methods run: r²SCAN) used 52 vCPU-minutes.", "Of these, the runs added for the analysis of the band edges (methods run: r²SCAN) used 34 vCPU-minutes.", "A calculation may also rest on runs that weren't added for it."]}}